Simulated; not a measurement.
{"formula": "KTlOsCl6", "space_group": "C2", "property": "magnetic ground state among collinear orders", "method": {"name": "r²SCAN+rVV10", "program": "dft", "known_error": "On insulators without a U in our tests, it told rightly whether a magnet has a net moment or is an antiferromagnet in 124 of 135, missed measured ordered moments by 0.4 μB on average, and gave an order to 9 of 22 that really have none. Its competing phases and elements may have used any of our builds. Put on one zero, their energies agreed within 0.13 meV per atom in nine of ten, but about one magnetic run in fifty ended in another state."}, "notes": ["The moments are spins alone, and a site's is that within a sphere whose radius is about 0.4 of its atom's shortest bond. That holds only a third to three quarters of a 4d or 5d ion's spin.", "A label such as Cl2 counts that element's sites, in the structure's order.", "The values with spin–orbit coupling rest on a further run, with no atom moved and the spins started along c. All the others leave it out.", "Without a U, the gap in r²SCAN+rVV10 of a compound with moments on an open d shell can be several times too narrow.", "The magnetic orders were compared without spin–orbit coupling, which is strong on Os, and can change which is lowest."], "caution": "Some of these results are doubtful; see the notes after them.", "structure": {"cell": {"a": 14.031, "b": 11.869, "c": 7.053, "beta": 118.32}, "sites": [["K", "2a", 0, 0, 0], ["K", "2b", 0, 0.3049, 0.5], ["Tl", "4c", 0.168, 0.7027, 0.7707], ["Os", "4c", 0.2418, 0.0474, 0.645], ["Cl", "4c", 0.1093, 0.9148, 0.4643], ["Cl", "4c", 0.13, 0.6837, 0.1874], ["Cl", "4c", 0.1428, 0.1158, 0.8163], ["Cl", "4c", 0.1488, 0.174, 0.3512], ["Cl", "4c", 0.1635, 0.4827, 0.5324], ["Cl", "4c", 0.1692, 0.4212, 0.0676]], "relaxed_in": "r²SCAN+rVV10", "starting_structure": "a calculated one from the Alexandria database"}, "values": {"magnetic_order": "antiferromagnetic", "kind_of_order_is_decided_in_this_method": false, "net_moment_μB_per_formula_unit": 0.0, "site_moments_μB": {"Os": [1.12, -1.12], "Cl2": [0.1, -0.1], "Cl1": [0.08, -0.08], "Cl6": [0.04, -0.04]}, "with_spin_orbit": {"sizes_of_spin_moments_μB": {"Os": 1.04}}, "without_it_on_the_same_k_points": {"sizes_of_spin_moments_μB": {"Os": 1.12}}, "list_of_orders_from_another_structure_or_filling": [{"order": "the ground state's order (spins opposed in all of the Os–Os pairs at 5.94 Å and 2/3 at 7.26 Å)", "energy_meV_per_magnetic_atom": -63}, {"order": "spins opposed in half of the Os–Os pairs at 5.94 Å and 2/3 at 7.26 Å", "energy_meV_per_magnetic_atom": -59}, {"order": "spins opposed in none of the Os–Os pairs at 5.94 Å and 2/3 at 7.26 Å", "energy_meV_per_magnetic_atom": -52}, {"order": "spins opposed in all of the Os–Os pairs at 5.94 Å and none at 7.26 Å", "energy_meV_per_magnetic_atom": -3.2}, {"order": "parallel spins", "energy_meV_per_magnetic_atom": 0}]}, "ground_state": {"method": "r²SCAN+rVV10", "program": "dft", "energy_above_hull_meV_per_atom": 82}, "notes_on_the_results": {"notes": ["By their coarse meshes of k-points, the list's energies can be several meV off.", "The crystal's relaxation began in space group P312 with 9 atoms in the primitive cell, and didn't keep that symmetry.", "The magnetic order is undecided, since the orders that were compared may have ended in different structures or states. The values are for the one that ends lowest. Spins are opposed in all of the Os–Os pairs at 6.09 Å and in all at 6.32 Å. The spins form alternating (110) layers, 4.1 to 4.4 Å apart.", "This is the lowest state found from 13 collinear starts. The list's distances and energies, per Os, are from rougher runs with fewer k-points, on the structure to which parallel spins first relaxed. With the two compared states relaxed and with the full k-points, this state lies 15.1 meV per Os below parallel spins. The list leaves out further rough runs on this state's own structure, in which the closest order of another kind lies 15.6 meV per Os above it. The list leaves out the state without moments, which lies at +202. In the list, the states at −52, −3.2 and 0 are metals.", "Parallel spins gain 340 meV per Os on leaving the crystal's symmetry, under which the electrons share a degenerate level's orbitals equally. That comes from filling some of those orbitals rather than others, together with the distortion, and mostly from the filling if the atoms hardly move. The comparison of the orders allows for it.", "The list is from before parallel spins gained 340 meV per Os, so its differences hold much of that gain, and aren't couplings of the spins."]}}